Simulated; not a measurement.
{"material": "ZrO2 with Ga on 3.12% of the cation sites and Nb on 3.12% of the cation sites, stress-free", "series": ["Fluorite oxides with 1 Ga on cation sites and 1 Nb on cation sites, in a cell of 32 formula units, stress-free: the host changes", "ZrO2 with 1 X on cation sites and 1 Nb on cation sites, in a cell of 32 formula units, stress-free: the element X changes", "ZrO2 with 1 Ga on cation sites and 1 X on cation sites, in a cell of 32 formula units, stress-free: the element X changes", "ZrO2 with n Ga on cation sites and n Nb on cation sites, in a cell of 32 formula units, stress-free: the number n changes"], "method": "Plane-wave PAW DFT in our DFT code, with static nuclei, in a neutral periodic cell of 32 formula units, Zr30GaNbO64. Structures were searched with the learned potential PET-MAD, which also proposed the steps, and relaxed on r²SCAN+rVV10's forces at the k-point (¼, ¼, ¼). Values in r²SCAN, PBEsol and LDA are each relaxed again in that functional, on its own lattice, and HSE06's are single points on the r²SCAN+rVV10 structures. Energies, gaps and charges are taken on four k-points that include Γ, after a search for lower electronic states, which also tries spin in the main method, and in the others if the gap is narrow. A gap is between the last filled and the first empty level there, a defect's included. The smooth cutoff is centred at 570 eV, or 510 eV in HSE06. The cell's edges are free and its angles held, but for the monoclinic phase's own. The polar phase's long axis is a, its polar and spacer layers alternate along b, and its polar axis is c. Space groups are those of the pure oxides. Each phase was tested for a plateau by relaxing its atoms further, towards 0.001 eV/Å, and then its cell if they moved, and any fall of over 0.5 meV per formula unit was kept. The cations are in one fixed quasi-random arrangement. Coordinations are Hoppe's effective ones, with their weighted bond lengths. The search for the tetragonal phase leans against forms in which Hf and Zr lose their eighth bond, and of two searches for a sevenfold phase, one that keeps it whole is preferred to one that half collapses. Two cells' levels are lined up by the mean electrostatic potential at their O atoms. There is no vibrational, surface or interface energy.", "known_errors": ["The checks against measurements give mean differences, for r²SCAN+rVV10 unless another method is named. Our marks were set beforehand. A value's is in brackets, and changes between compositions or stresses have to be within 50% of their size, with 80% going the right way.", "The polar phase's lattice constants, against measured ones of HfO2 with Ce, Y or Zr and of ZrO2: 0.6% off on 16 values (mark 1%). This met our marks.", "The HSE06 gap, against a film of Hf0.5Zr0.5O2: 6% too high on 1 value (mark 10%). This met our marks.", "The tetragonal phase's energy over the monoclinic's at 0 K, against the heats of that change in hot HfO2 and ZrO2: 28% too high on 2 values (mark 30%); the change is 98% off. This missed our marks.", "Whether the dopants with which one lab found a high remanent polarisation (Y, La, Sr, Ba, Nd, Sm and Er) favour polar over monoclinic HfO2, at 6.25%, more than those with a low one (Al, Ga, In, Mg, Co and Ni): 42 of 42 pairs go the right way. This met our marks. The order within either group wasn't tested.", "Which way HfO2's phases move with more Y, Sr, Ba, Mg or Ce, against experiment: 5 of 6 go the right way. This met our marks. The wrong one is Mg's.", "Other dopants weren't checked, nor the effects of vacancies or strain.", "VASP's r²SCAN+rVV10 differs by 6% on 23 energies (of 36 meV per formula unit on average).", "In undoped crystals, on 33 energies (of 47 meV per formula unit on average), the differences from the RPA are 6% for r²SCAN+rVV10, 33% for r²SCAN, 13% for PBEsol, 35% for LDA and 50% for HSE06.", "A doped cell's stress-free phases are searched twice, the second time harder. So a lower form may remain.", "Another quasi-random arrangement of the dopants changed 84 energies between phases by 24% on average, and 28 meV per formula unit at most."], "energy_over_the_polar_phase_meV_per_formula_unit": {"monoclinic (P2₁/c)": {"r²SCAN+rVV10": -34.0, "r²SCAN": -49.4, "PBEsol": -51.8, "LDA": -39.5, "HSE06": -61.1, "methods_agree_on_the_sign": "yes"}, "antipolar orthorhombic (Pbca)": {"r²SCAN+rVV10": -9.0, "r²SCAN": -3.5, "PBEsol": -6.8, "LDA": -10.0, "HSE06": -0.1, "methods_agree_on_the_sign": "too close to tell"}, "tetragonal (P4₂/nmc)": {"r²SCAN+rVV10": 8.9, "r²SCAN": 11.8, "PBEsol": 10.3, "LDA": -4.4, "HSE06": 13.6, "methods_agree_on_the_sign": "no"}}, "lowest_of_these": {"r²SCAN+rVV10": "monoclinic", "r²SCAN": "monoclinic", "PBEsol": "monoclinic", "LDA": "monoclinic", "HSE06": "monoclinic"}, "r²SCAN+rVV10_over_the_polar_phase_in_two_other_quasi_random_arrangements_searched_once_meV_per_formula_unit": [{"monoclinic": -35.2, "antipolar": -10.8, "tetragonal": 15.0}, {"monoclinic": -33.4, "antipolar": -6.7, "tetragonal": 8.7}], "changes": {"from": "ZrO2, stress-free", "the monoclinic (P2₁/c) phase's energy over the polar phase's, in meV per formula unit": {"r²SCAN+rVV10": 0.2, "r²SCAN": 1.0, "PBEsol": 0.9, "LDA": 0.0, "HSE06": 1.6, "methods_agree_on_the_sign": "too close to tell"}, "the antipolar orthorhombic (Pbca) phase's energy over the polar phase's, in meV per formula unit": {"r²SCAN+rVV10": 4.8, "r²SCAN": 6.5, "PBEsol": 4.4, "LDA": 3.2, "HSE06": 7.3, "methods_agree_on_the_sign": "yes"}, "the tetragonal (P4₂/nmc) phase's energy over the polar phase's, in meV per formula unit": {"r²SCAN+rVV10": -17.9, "r²SCAN": -18.6, "PBEsol": -15.7, "LDA": -14.5, "HSE06": -18.1, "methods_agree_on_the_sign": "yes"}, "the polar phase's gap, in eV": {"r²SCAN+rVV10": -0.86, "r²SCAN": -0.84, "PBEsol": -0.74, "LDA": -0.77, "HSE06": -0.88, "methods_agree_on_the_sign": "yes"}, "the polar phase's last filled and first empty levels, in eV": {"HSE06": [0.05, -0.83]}}, "phases": {"polar orthorhombic (Pca2₁)": {"search": "PET-MAD relaxed 51 starts, of which 51 kept this phase, and r²SCAN+rVV10 refined 2.", "r²SCAN+rVV10": {"a_b_c_A": [5.271, 5.048, 5.073], "volume_per_cation_site_A3": 33.75, "by_element": {"Ga": {"coordination": 5.4, "bond_A": 2.016, "bader_charge_e": 2.01}, "Zr": {"coordination": 6.7, "bond_A": 2.143, "bader_charge_e": 2.69}, "Nb": {"coordination": 6.3, "bond_A": 2.038, "bader_charge_e": 2.88}, "O": {"coordination": 3.3, "bond_A": 2.134, "bader_charge_e": -1.34}}, "mean_anion_shifts_from_fluorite_A": {"tetragonal_along_a": 0.367, "polar_along_c": 0.273, "antipolar_along_c": 0.273}, "rms_shift_from_the_pure_phase_A": 0.07}, "r²SCAN": {"a_b_c_A": [5.289, 5.06, 5.087]}, "PBEsol": {"a_b_c_A": [5.257, 5.039, 5.062]}, "LDA": {"a_b_c_A": [5.211, 5.004, 5.022]}, "gap_eV": {"r²SCAN+rVV10": 3.54, "r²SCAN": 3.56, "PBEsol": 3.13, "LDA": 3.13, "HSE06": 4.64}}, "monoclinic (P2₁/c)": {"search": "PET-MAD relaxed 51 starts, of which 51 kept this phase, and r²SCAN+rVV10 refined 2.", "r²SCAN+rVV10": {"a_b_c_A": [5.295, 5.117, 5.207], "angles_deg": [90.0, 90.0, 99.0], "volume_per_cation_site_A3": 34.84, "by_element": {"Ga": {"coordination": 5.7, "bond_A": 2.024, "bader_charge_e": 2.02}, "Zr": {"coordination": 6.7, "bond_A": 2.139, "bader_charge_e": 2.68}, "Nb": {"coordination": 6.4, "bond_A": 2.038, "bader_charge_e": 2.87}, "O": {"coordination": 3.4, "bond_A": 2.133, "bader_charge_e": -1.33}}}, "r²SCAN": {"a_b_c_A": [5.335, 5.141, 5.199], "angles_deg": [90.0, 90.0, 99.2]}, "PBEsol": {"a_b_c_A": [5.296, 5.115, 5.189], "angles_deg": [90.0, 90.0, 99.4]}, "LDA": {"a_b_c_A": [5.239, 5.072, 5.161], "angles_deg": [90.0, 90.0, 99.3]}, "gap_eV": {"r²SCAN+rVV10": 3.51, "r²SCAN": 3.49, "PBEsol": 3.08, "LDA": 3.12, "HSE06": 4.59}, "last_filled_and_first_empty_levels'_shifts_from_the_polar_phase_eV": {"HSE06": [0.0, -0.05]}}, "antipolar orthorhombic (Pbca)": {"search": "PET-MAD relaxed 51 starts, of which 51 kept this phase, and r²SCAN+rVV10 refined 2.", "r²SCAN+rVV10": {"a_b_c_A": [5.244, 5.022, 5.073], "volume_per_cation_site_A3": 33.39, "by_element": {"Ga": {"coordination": 5.8, "bond_A": 2.047, "bader_charge_e": 2.02}, "Zr": {"coordination": 6.8, "bond_A": 2.148, "bader_charge_e": 2.69}, "Nb": {"coordination": 6.6, "bond_A": 2.047, "bader_charge_e": 2.88}, "O": {"coordination": 3.4, "bond_A": 2.138, "bader_charge_e": -1.34}}}, "r²SCAN": {"a_b_c_A": [5.253, 5.035, 5.087]}, "PBEsol": {"a_b_c_A": [5.233, 5.012, 5.062]}, "LDA": {"a_b_c_A": [5.195, 4.976, 5.021]}, "gap_eV": {"r²SCAN+rVV10": 3.61, "r²SCAN": 3.6, "PBEsol": 3.18, "LDA": 3.2, "HSE06": 4.71}, "last_filled_and_first_empty_levels'_shifts_from_the_polar_phase_eV": {"HSE06": [-0.09, -0.02]}}, "tetragonal (P4₂/nmc)": {"search": "PET-MAD relaxed 51 starts, of which 51 kept this phase, and r²SCAN+rVV10 refined 3.", "r²SCAN+rVV10": {"a_b_c_A": [5.206, 5.072, 5.075], "volume_per_cation_site_A3": 33.5, "by_element": {"Ga": {"coordination": 4.0, "bond_A": 1.898, "bader_charge_e": 1.99}, "Zr": {"coordination": 6.6, "bond_A": 2.149, "bader_charge_e": 2.7}, "Nb": {"coordination": 4.5, "bond_A": 1.94, "bader_charge_e": 2.85}, "O": {"coordination": 3.2, "bond_A": 2.133, "bader_charge_e": -1.34}}, "rms_shift_from_the_pure_phase_A": 0.1, "share_of_Hf_and_Zr_with_eight_bonds_of_those_that_vacancies_allow": 1}, "r²SCAN": {"a_b_c_A": [5.232, 5.083, 5.085]}, "PBEsol": {"a_b_c_A": [5.183, 5.06, 5.064]}, "LDA": {"a_b_c_A": [5.109, 5.022, 5.029]}, "gap_eV": {"r²SCAN+rVV10": 3.76, "r²SCAN": 3.78, "PBEsol": 3.35, "LDA": 3.28, "HSE06": 4.88}, "last_filled_and_first_empty_levels'_shifts_from_the_polar_phase_eV": {"HSE06": [-0.15, 0.08]}}, "non-polar orthorhombic (Pbcn)": {"search": "PET-MAD relaxed 51 starts, of which 51 kept this phase, and r²SCAN+rVV10 refined 2.", "not_found": "In r²SCAN+rVV10 it relaxed to a structure nearer to the tetragonal phase. It ended 0.10 Å rms from the pure tetragonal phase, with 0 atoms over 0.7 Å from its sites, and 4% of the way to the monoclinic phase. That end lies at +8.9 meV per formula unit from the polar phase."}}, "r²SCAN+rVV10_structure_of_the_polar_phase": {"cell_A": [[10.542, 0.0, 0.0], [0.0, 10.096, 0.0], [0.0, 0.0, 10.146]], "fractional_positions": {"Ga": "0.0230 0.9970 0.0102", "Zr": "0.0160 0.0096 0.4984; 0.9862 0.2372 0.2441; 0.9836 0.2380 0.7526; 0.0145 0.5090 0.0005; 0.0128 0.5074 0.5015; 0.9853 0.7439 0.2518; 0.9840 0.7474 0.7541; 0.2356 0.0094 0.2492; 0.2297 0.0065 0.7536; 0.2599 0.2394 0.9978; 0.2654 0.2409 0.5007; 0.2330 0.5088 0.7496; 0.2659 0.7432 0.9992; 0.2634 0.7415 0.5005; 0.5125 0.0095 0.0005; 0.5152 0.0081 0.4992; 0.4889 0.2425 0.2521; 0.4830 0.2425 0.7494; 0.5156 0.5090 0.9976; 0.5161 0.5070 0.5007; 0.4853 0.7415 0.2487; 0.4843 0.7416 0.7483; 0.7373 0.0085 0.2459; 0.7329 0.0104 0.7492; 0.7649 0.2410 0.9974; 0.7679 0.2421 0.4978; 0.7359 0.5087 0.2487; 0.7364 0.5098 0.7500; 0.7670 0.7479 0.0000; 0.7649 0.7429 0.5004", "Nb": "0.2337 0.5079 0.2500", "O": "0.1394 0.1485 0.1316; 0.1169 0.1453 0.3777; 0.1347 0.1446 0.6290; 0.1043 0.1349 0.8837; 0.0716 0.4134 0.1842; 0.1877 0.4127 0.4215; 0.0680 0.4077 0.6764; 0.1805 0.4071 0.9273; 0.1423 0.6384 0.1312; 0.1151 0.6412 0.3751; 0.1341 0.6442 0.6267; 0.1144 0.6441 0.8789; 0.0687 0.9086 0.1777; 0.1834 0.9086 0.4268; 0.0662 0.9091 0.6750; 0.1807 0.9073 0.9313; 0.3855 0.1146 0.1263; 0.3664 0.1061 0.3756; 0.3836 0.1065 0.6253; 0.3596 0.1078 0.8757; 0.3137 0.3535 0.1855; 0.4349 0.3384 0.4318; 0.3163 0.3424 0.6782; 0.4298 0.3417 0.9314; 0.3828 0.6032 0.1275; 0.3591 0.6022 0.3707; 0.3842 0.6065 0.6229; 0.3651 0.6067 0.8748; 0.3198 0.8431 0.1770; 0.4333 0.8372 0.4301; 0.3143 0.8398 0.6806; 0.4321 0.8414 0.9284; 0.6368 0.1438 0.1251; 0.6171 0.1437 0.3739; 0.6341 0.1457 0.6241; 0.6069 0.1435 0.8759; 0.5677 0.4089 0.1782; 0.6832 0.4087 0.4271; 0.5667 0.4108 0.6801; 0.6821 0.4103 0.9275; 0.6350 0.6443 0.1245; 0.6135 0.6424 0.3748; 0.6350 0.6434 0.6246; 0.6152 0.6461 0.8746; 0.5665 0.9103 0.1797; 0.6840 0.9106 0.4286; 0.5643 0.9096 0.6777; 0.6805 0.9125 0.9303; 0.8925 0.1008 0.1117; 0.8679 0.1068 0.3685; 0.8848 0.1065 0.6199; 0.8501 0.1227 0.8622; 0.8206 0.3395 0.1784; 0.9358 0.3402 0.4263; 0.8186 0.3449 0.6736; 0.9320 0.3466 0.9279; 0.8877 0.6078 0.1268; 0.8639 0.6064 0.3768; 0.8859 0.6094 0.6272; 0.8652 0.6120 0.8774; 0.8157 0.8379 0.1831; 0.9338 0.8409 0.4293; 0.8154 0.8417 0.6799; 0.9321 0.8531 0.9308"}}, "run_times": ["one phase's search with PET-MAD, and its r²SCAN+rVV10 relaxations in our DFT code, 20 runs (96 atoms): 99 to 425 s each on 8 vCPUs (AMD EPYC).", "tighter r²SCAN+rVV10 relaxations of the phases in our DFT code, 12 runs (96 atoms): 50 to 432 s each on 8 vCPUs (AMD EPYC, Intel Xeon).", "r²SCAN+rVV10 single points in our DFT code, with a search for lower electronic states and Bader charges (96 atoms): 817 s on 16 vCPUs (AMD EPYC).", "the phases, bands and saddle relaxed again in r²SCAN, in our DFT code, with steps from PET-MAD (96 atoms): 1,670 s on 8 vCPUs (AMD EPYC).", "tighter r²SCAN relaxations of the phases in our DFT code (96 atoms): 165 s on 8 vCPUs (AMD EPYC).", "r²SCAN single points in our DFT code, with a search for lower electronic states (96 atoms): 304 s on 16 vCPUs (AMD EPYC).", "the phases, bands and saddle relaxed again in PBEsol, in our DFT code, with steps from PET-MAD (96 atoms): 1,320 s on 8 vCPUs (AMD EPYC).", "tighter PBEsol relaxations of the phases in our DFT code (96 atoms): 130 s on 8 vCPUs (AMD EPYC).", "PBEsol single points in our DFT code, with a search for lower electronic states (96 atoms): 90 s on 16 vCPUs (AMD EPYC).", "the phases, bands and saddle relaxed again in LDA, in our DFT code, with steps from PET-MAD (96 atoms): 1,858 s on 8 vCPUs (AMD EPYC).", "tighter LDA relaxations of the phases in our DFT code (96 atoms): 127 s on 8 vCPUs (Intel Xeon).", "LDA single points in our DFT code, with a search for lower electronic states (96 atoms): 79 s on 16 vCPUs (AMD EPYC).", "HSE06 single points in our DFT code, with a search for lower electronic states (96 atoms): 73 s on one H200.", "r²SCAN+rVV10 single points in our DFT code, with a search for lower electronic states, 3 runs (96 atoms): 82 to 111 s each on 16 vCPUs (AMD EPYC).", "HSE06 single points in our DFT code, with a search for lower electronic states (96 atoms): 66 s on one H100."]}